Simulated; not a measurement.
{"material": "amorphous SiO₂/largely crystalline HfO₂ with an oxide layer of 75% Dy and 25% B", "family": "dipole layers between amorphous silica and largely crystalline hafnia", "design": {"dopant": "Dy", "codopant": "B", "share": 25}, "added_cations_1e14_per_cm2": {"B": 1.81, "Dy": 5.44}, "method": "Learned potentials made this structure. NEP89 quenched the two films, and PET-MAD relaxed them, and then, with every mass set to 25 u, melted the middle of the stack at 5000 K, held it at 3200 K for 4.5 ps, cooled it to 1400 K in 9 ps and then to 100 K, and relaxed it. r²SCAN in our DFT code at 500 eV (PAW, Γ point, dipole correction) then relaxed it for up to 12 steps, towards 0.12 eV/Å. Atoms tagged 0 stayed where the potentials put them, and those tagged 2 moved as one body. The undoped stacks' and crystalline oxides' values were calculated beforehand in our DFT code, with the same PAW files. A threshold shift is the vacuum step of a blank, which is the same stack with a layer of HfO₂, less this stack's. The learned potential is poor for open 4f shells, so it melted Y in place of Dy, and only the DFT relaxation tells the two apart. There Dy is trivalent, with its 4f electrons held in the core, so their levels are left out of the gap.", "check_against_measurements": "This method missed its check: for six elements, differences between mean shifts were 0.32 V off, where 0.25 was allowed and predicting no change gives 0.44. That supports a large change's direction, and not its size. The other quantities are unchecked. No measured shift was compared for B. Measured with Dy alone, in other stacks: about −0.25 V from a 1 nm cap, of which an unknown share reached the interface (Van Elshocht et al., Journal of Vacuum Science and Technology B 27, 209, 2009).", "limits": "There is no silicon channel, gate metal or fixed charge, and the layer was put at the interface by hand. The potentials have no explicit long-range electrostatics. PET-MAD's energies favour large dipoles more than r²SCAN's do, so it probably exaggerates differences between layers. The slab's free faces can set its gap. The melt's height is fixed by an assumed volume for each oxide, which the added thickness mostly repeats.", "note": "This is one small glass. Its step scatters from glass to glass by 0.6 to 1.2 V, depending on the layer, so only the mean of many is a prediction. A state's shares are as our DFT code divides it among the atoms, and another division would give other shares.", "caution": "Some of these results are doubtful; see the notes after them.", "zero_of_the_shifts": "The blank only adds HfO₂ to HfO₂, which should shift nothing, yet its vacuum step lies 0.26 ± 0.05 V from that of the stack with no layer, for an unknown cause. So the zero of these shifts is unsure by about that much, and those from the blank were mostly more negative than the measured ones. This layer's mean shift is negative from the blank and positive from the stack with no layer, so the calculation doesn't show which way it moves a threshold.", "threshold_shift_of_all_cells_V": {"mean": -0.259, "standard_error": 0.069, "cells": 128, "mean_from_the_stack_with_no_layer": 0.006}, "r2SCAN": {"vacuum_step_hafnia_less_silica_eV": -1.276, "slab_gap_eV": 4.349, "highest_filled_state_shares": {"Si": 0.0, "O": 0.96, "Hf": 0.04, "Dy": 0.0, "B": 0.0}, "lowest_empty_state_shares": {"Si": 0.0, "O": 0.47, "Hf": 0.51, "Dy": 0.02, "B": 0.0}, "threshold_shift_V": -1.126, "largest_force_left_eV_per_angstrom": 0.084, "dopants": {"B": {"effective_coordination_number": 3.49, "oxygen_bond_angstrom": 1.43, "share_of_its_oxygens_on_Si": 0.0, "share_of_its_oxygens_on_Hf": 0.83}, "Dy": {"effective_coordination_number": 5.36, "oxygen_bond_angstrom": 2.26, "share_of_its_oxygens_on_Si": 0.5, "share_of_its_oxygens_on_Hf": 0.62}}, "Si_O_Si_bridges": 42, "oxygens_on_one_Si": 12, "O_O_bonds": 0}, "structure_from_the_learned_potentials": {"cell_angstrom": [10.5, 10.5, 29.0], "elements": "Si O O O O O Si Si Si O O Si O O O O Si O Si O O Si Si O O O Si O O Si O O Si Si O Si O Si O O Si Si Si O O O O O Si O O O O O O O O O Si O O O Si O Si O Si O O O Si O Hf Hf Hf O O O O O O O O O O O O Hf Hf Hf O O Hf Hf Hf O Hf Hf O Hf Hf O O O O O Hf O O O Hf Hf O Hf O O O Hf O Hf O O O O O O O O Hf O O O O O O Hf Hf Hf O Hf O O O O O O O O O O Dy Dy Dy Dy B B O O O Dy Dy O O O", "tags": "11100010111010010101100000010100011110001100100101010010101101101001010122221122211221111112112221212121112211112111221221111222221221212221112211111111111111111111", "positions_angstrom": [[9.496, 5.266, 11.436], [9.038, 5.387, 9.882], [3.997, 10.273, 9.61], [1.648, 9.165, 5.625], [3.771, 7.743, 5.247], [7.476, 1.032, 5.888], [1.589, 1.665, 13.169], [8.667, 5.42, 8.301], [5.806, 8.887, 14.847], [0.245, 0.716, 12.8], [6.074, 1.212, 10.389], [5.131, 8.196, 6.034], [0.92, 7.605, 13.278], [7.151, 5.95, 8.181], [3.136, 3.356, 7.19], [6.386, 9.448, 13.335], [9.757, 3.975, 6.279], [9.096, 8.126, 14.464], [4.71, 3.02, 7.162], [1.587, 2.561, 11.791], [2.022, 4.093, 9.509], [0.182, 9.459, 6.241], [2.316, 7.725, 5.943], [6.136, 0.165, 7.91], [9.752, 8.157, 5.904], [8.655, 4.036, 7.467], [6.038, 0.501, 6.35], [1.765, 9.556, 11.123], [9.465, 2.635, 5.474], [2.528, 3.617, 11.005], [4.958, 1.707, 6.224], [1.26, 6.576, 5.524], [10.224, 6.617, 6.089], [3.267, 9.206, 10.603], [2.654, 0.5, 13.45], [5.332, 2.636, 10.285], [6.057, 7.293, 14.965], [5.891, 5.716, 7.192], [1.317, 1.88, 8.492], [0.708, 3.971, 6.996], [5.646, 10.444, 9.469], [7.226, 3.541, 12.43], [0.189, 0.71, 8.651], [9.818, 6.382, 7.66], [9.716, 9.054, 11.917], [0.458, 9.828, 7.817], [9.933, 0.17, 5.525], [3.864, 2.684, 10.89], [9.016, 1.282, 6.241], [1.572, 2.809, 14.357], [6.062, 6.858, 6.018], [10.299, 0.441, 10.171], [9.345, 1.273, 7.862], [4.539, 5.926, 8.084], [3.442, 7.74, 9.886], [2.402, 7.455, 7.553], [8.998, 6.554, 12.44], [9.585, 5.311, 5.351], [0.28, 10.213, 11.516], [6.227, 3.717, 11.111], [4.741, 8.423, 7.605], [4.149, 9.078, 11.987], [9.846, 7.868, 13.026], [5.104, 2.772, 8.707], [5.799, 8.73, 11.911], [5.697, 9.625, 5.528], [1.774, 3.389, 8.061], [0.531, 5.17, 11.756], [5.662, 4.224, 6.592], [6.002, 7.175, 12.033], [3.788, 7.325, 8.36], [6.271, 9.248, 10.423], [4.427, 4.466, 23.313], [7.927, 9.719, 23.331], [6.177, 1.802, 22.216], [7.927, 0.687, 21.939], [2.584, 7.397, 20.144], [8.133, 0.254, 18.273], [6.178, 8.425, 23.7], [4.428, 3.214, 21.728], [7.93, 8.468, 21.746], [6.186, 9.618, 19.498], [0.744, 0.203, 18.184], [6.175, 5.614, 23.746], [6.174, 0.368, 23.752], [3.925, 7.134, 17.95], [9.721, 10.119, 20.225], [2.068, 6.35, 18.455], [4.344, 8.532, 19.479], [4.207, 3.637, 19.524], [6.214, 7.057, 20.016], [4.427, 0.686, 21.931], [2.749, 3.276, 16.016], [10.326, 4.501, 16.945], [4.426, 9.721, 23.328], [0.926, 0.688, 21.932], [0.927, 4.468, 23.319], [6.645, 3.576, 17.512], [4.429, 8.466, 21.745], [2.631, 8.976, 13.987], [7.925, 4.466, 23.317], [8.765, 3.266, 17.605], [2.677, 0.371, 23.749], [8.782, 7.932, 18.045], [4.306, 9.956, 17.946], [1.073, 8.11, 18.067], [2.678, 7.056, 22.226], [9.673, 3.174, 23.692], [6.712, 5.125, 16.313], [9.88, 5.229, 15.2], [6.117, 0.41, 17.778], [0.886, 9.073, 19.79], [9.68, 8.427, 23.702], [8.161, 9.078, 19.679], [6.723, 1.893, 16.362], [8.078, 5.84, 19.024], [7.927, 5.942, 21.933], [9.676, 1.805, 22.22], [2.693, 4.799, 19.51], [9.678, 7.058, 22.227], [2.679, 5.615, 23.746], [4.282, 9.245, 15.022], [0.835, 2.744, 17.124], [9.662, 7.425, 20.104], [2.981, 2.034, 19.759], [2.678, 3.175, 23.684], [0.922, 3.214, 21.734], [9.678, 0.37, 23.753], [2.677, 1.804, 22.215], [7.926, 3.215, 21.731], [6.648, 9.759, 15.936], [9.677, 5.615, 23.746], [0.928, 5.939, 21.932], [6.078, 4.725, 19.343], [0.927, 8.465, 21.745], [9.709, 1.399, 17.569], [0.927, 9.721, 23.327], [6.178, 7.057, 22.225], [6.176, 3.173, 23.685], [2.715, 0.736, 18.292], [1.878, 5.156, 16.675], [5.739, 2.103, 18.844], [4.428, 5.94, 21.928], [2.677, 8.427, 23.699], [3.782, 4.454, 14.752], [9.493, 0.537, 15.866], [3.447, 1.597, 16.681], [3.016, 4.863, 11.919], [8.724, 3.971, 12.027], [10.336, 5.909, 18.341], [4.766, 5.65, 12.859], [4.597, 5.989, 16.156], [7.659, 0.784, 14.637], [1.591, 5.461, 13.621], [6.8, 5.902, 19.49], [9.208, 6.742, 18.871], [7.223, 2.103, 13.093], [1.51, 9.162, 15.491], [4.428, 4.009, 17.418], [10.201, 8.873, 16.391], [7.904, 6.07, 14.619], [3.326, 6.916, 14.007], [2.748, 9.857, 19.863], [6.679, 4.682, 13.458]]}, "structure_after_r2SCAN": {"cell_angstrom": [10.5, 10.5, 29.0], "elements": "Si O O O O O Si Si Si O O Si O O O O Si O Si O O Si Si O O O Si O O Si O O Si Si O Si O Si O O Si Si Si O O O O O Si O O O O O O O O O Si O O O Si O Si O Si O O O Si O Hf Hf Hf O O O O O O O O O O O O Hf Hf Hf O O Hf Hf Hf O Hf Hf O Hf Hf O O O O O Hf O O O Hf Hf O Hf O O O Hf O Hf O O O O O O O O Hf O O O O O O Hf Hf Hf O Hf O O O O O O O O O O Dy Dy Dy Dy B B O O O Dy Dy O O O", "tags": "11100010111010010101100000010100011110001100100101010010101101101001010122221122211221111112112221212121112211112111221221111222221221212221112211111111111111111111", "positions_angstrom": [[9.572, 5.068, 11.37], [9.106, 5.337, 9.846], [4.008, 10.236, 9.56], [1.648, 9.165, 5.625], [3.771, 7.743, 5.247], [7.476, 1.032, 5.888], [1.613, 1.508, 13.056], [8.667, 5.42, 8.301], [5.976, 8.731, 14.638], [0.241, 0.556, 12.773], [6.028, 1.178, 10.396], [5.131, 8.196, 6.034], [1.061, 7.43, 13.112], [7.151, 5.95, 8.181], [3.136, 3.356, 7.19], [6.556, 9.291, 13.136], [9.757, 3.975, 6.279], [9.257, 7.97, 14.318], [4.71, 3.02, 7.162], [1.52, 2.385, 11.674], [1.98, 4.11, 9.488], [0.182, 9.459, 6.241], [2.316, 7.725, 5.943], [6.136, 0.165, 7.91], [9.752, 8.157, 5.904], [8.655, 4.036, 7.467], [6.038, 0.501, 6.35], [1.801, 9.496, 11.059], [9.465, 2.635, 5.474], [2.423, 3.535, 10.966], [4.958, 1.707, 6.224], [1.26, 6.576, 5.524], [10.224, 6.617, 6.089], [3.305, 9.176, 10.562], [2.697, 0.353, 13.29], [5.24, 2.574, 10.281], [6.238, 7.149, 14.782], [5.891, 5.716, 7.192], [1.317, 1.88, 8.492], [0.708, 3.971, 6.996], [5.653, 10.423, 9.441], [7.235, 3.433, 12.35], [0.189, 0.71, 8.651], [9.818, 6.382, 7.66], [9.8, 8.875, 11.787], [0.458, 9.828, 7.817], [9.933, 0.17, 5.525], [3.745, 2.563, 10.793], [9.016, 1.282, 6.241], [1.668, 2.67, 14.215], [6.062, 6.858, 6.018], [10.295, 0.391, 10.159], [9.345, 1.273, 7.862], [4.539, 5.926, 8.084], [3.445, 7.695, 9.885], [2.402, 7.455, 7.553], [9.123, 6.37, 12.352], [9.585, 5.311, 5.351], [0.305, 10.101, 11.453], [6.081, 3.677, 11.153], [4.741, 8.423, 7.605], [4.245, 9.021, 11.902], [9.985, 7.687, 12.882], [5.104, 2.772, 8.707], [5.882, 8.614, 11.75], [5.697, 9.625, 5.528], [1.774, 3.389, 8.061], [0.589, 4.87, 11.728], [5.662, 4.224, 6.592], [6.038, 7.056, 11.788], [3.788, 7.325, 8.36], [6.332, 9.204, 10.292], [4.591, 4.158, 22.932], [8.091, 9.41, 22.95], [6.341, 1.494, 21.835], [8.091, 0.378, 21.558], [2.75, 7.134, 19.783], [8.314, -0.035, 17.945], [6.343, 8.116, 23.319], [4.592, 2.905, 21.347], [8.095, 8.16, 21.364], [6.342, 9.393, 19.192], [0.864, -0.117, 17.855], [6.339, 5.305, 23.364], [6.338, 0.059, 23.371], [4.093, 6.898, 17.618], [9.851, 9.798, 19.877], [2.252, 6.093, 18.116], [4.501, 8.304, 19.126], [4.358, 3.371, 19.2], [6.457, 6.84, 19.631], [4.591, 0.378, 21.55], [3.042, 3.03, 15.764], [10.598, 4.19, 16.633], [4.59, 9.412, 22.947], [1.091, 0.379, 21.55], [1.091, 4.159, 22.937], [6.911, 3.387, 17.309], [4.593, 8.158, 21.363], [2.785, 8.804, 13.829], [8.089, 4.158, 22.935], [9.012, 3.04, 17.32], [2.841, 0.062, 23.368], [8.928, 7.591, 17.664], [4.488, 9.722, 17.625], [1.21, 7.808, 17.73], [2.843, 6.748, 21.844], [9.838, 2.866, 23.31], [6.9, 4.945, 16.135], [10.089, 5.002, 14.942], [6.279, 0.225, 17.512], [1.039, 8.798, 19.438], [9.844, 8.118, 23.32], [8.285, 8.756, 19.314], [6.943, 1.725, 16.131], [8.248, 5.501, 18.669], [8.092, 5.633, 21.552], [9.84, 1.496, 21.839], [2.83, 4.522, 19.172], [9.842, 6.749, 21.845], [2.843, 5.307, 23.365], [4.459, 9.113, 14.789], [1.119, 2.436, 16.938], [9.805, 7.11, 19.729], [3.165, 1.746, 19.352], [2.842, 2.866, 23.302], [1.086, 2.906, 21.353], [9.842, 0.061, 23.372], [2.841, 1.495, 21.833], [8.091, 2.906, 21.35], [6.832, 9.605, 15.702], [9.841, 5.306, 23.365], [1.093, 5.631, 21.551], [6.214, 4.5, 19.087], [1.091, 8.157, 21.363], [9.882, 1.162, 17.328], [1.091, 9.413, 22.946], [6.342, 6.749, 21.843], [6.34, 2.864, 23.304], [2.847, 0.455, 17.89], [2.097, 4.919, 16.315], [5.986, 1.903, 18.617], [4.592, 5.631, 21.546], [2.841, 8.119, 23.317], [3.998, 4.209, 14.472], [9.684, 0.392, 15.596], [3.748, 1.33, 16.369], [3.038, 4.729, 11.863], [8.714, 3.774, 11.825], [10.514, 5.592, 17.999], [4.884, 5.476, 12.634], [4.794, 5.768, 15.867], [7.838, 0.621, 14.406], [1.72, 5.285, 13.601], [6.983, 5.644, 19.158], [9.376, 6.419, 18.503], [7.197, 1.988, 12.977], [1.702, 9.04, 15.34], [4.627, 3.767, 17.126], [10.34, 8.727, 16.177], [8.096, 5.927, 14.542], [3.488, 6.729, 13.907], [2.893, 9.6, 19.482], [6.812, 4.62, 13.369]]}, "notes_on_the_results": {"known_limit": "Where our DFT code holds a lanthanide's 4f shell in the core, it uses pslibrary's PAW files with an added f projector. That projector was set by agreement with VASP, so a repeat in VASP isn't wholly independent. "}, "run_times": ["melt and quench of 2 cells with the learned potential PET-MAD, 64 runs (164 atoms): 3,274 to 5,510 s each on 4 vCPUs (AMD EPYC).", "r²SCAN relaxation in our DFT code, 128 runs (164 atoms): 138 to 979 s each on 16 vCPUs (AMD EPYC, Intel Xeon).", "HSE06 single point in our DFT code, 4 runs (164 atoms): 504 to 807 s each on 16 vCPUs (AMD EPYC)."]}